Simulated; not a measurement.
{"material": "amorphous SiO₂/largely crystalline HfO₂ with an oxide layer of 75% Mg and 25% Ta", "family": "dipole layers between amorphous silica and largely crystalline hafnia", "design": {"dopant": "Mg", "codopant": "Ta", "share": 25}, "added_cations_1e14_per_cm2": {"Mg": 5.44, "Ta": 1.81}, "method": "Learned potentials made this structure. NEP89 quenched the two films, and PET-MAD relaxed them, and then, with every mass set to 25 u, melted the middle of the stack at 5000 K, held it at 3200 K for 4.5 ps, cooled it to 1400 K in 9 ps and then to 100 K, and relaxed it. r²SCAN at 500 eV (PAW, Γ point, dipole correction) then relaxed it for up to 12 steps, towards 0.12 eV/Å. Atoms tagged 0 stayed where the potentials put them, and those tagged 2 moved as one body. The undoped stacks' and crystalline oxides' values were calculated beforehand in the DFT code, with the same PAW files. A threshold shift is the vacuum step of a blank, which is the same stack with a layer of HfO₂, less this stack's.", "check_against_measurements": "This method missed its check: for six elements, differences between mean shifts were 0.32 V off, where 0.25 was allowed and predicting no change gives 0.44. That supports a large change's direction, and not its size. The other quantities are unchecked.", "limits": "There is no silicon channel, gate metal or fixed charge, and the layer was put at the interface by hand. The potentials have no explicit long-range electrostatics. PET-MAD's energies favour large dipoles more than r²SCAN's do, so it probably exaggerates differences between layers. The slab's free faces can set its gap. The melt's height is fixed by an assumed volume for each oxide, which the added thickness mostly repeats.", "note": "This is one small glass. Its step scatters from glass to glass by 0.6 to 1.2 V, depending on the layer, so only the mean of many is a prediction. A state's shares are as the DFT code divides it among the atoms, and another division would give other shares.", "zero_of_the_shifts": "The blank only adds HfO₂ to HfO₂, which should shift nothing, yet its vacuum step lies 0.26 ± 0.05 V from that of the stack with no layer, for an unknown cause. So the zero of these shifts is unsure by about that much, and those from the blank were mostly more negative than the measured ones.", "threshold_shift_of_all_cells_V": {"mean": -0.267, "standard_error": 0.081, "cells": 128, "mean_from_the_stack_with_no_layer": -0.003}, "r2SCAN": {"vacuum_step_hafnia_less_silica_eV": -1.74, "slab_gap_eV": 3.332, "highest_filled_state_shares": {"O": 0.95, "Si": 0.04, "Hf": 0.0, "Mg": 0.01, "Ta": 0.0}, "lowest_empty_state_shares": {"O": 0.45, "Si": 0.0, "Hf": 0.34, "Mg": 0.02, "Ta": 0.19}, "threshold_shift_V": 0.096, "largest_force_left_eV_per_angstrom": 0.057, "dopants": {"Mg": {"effective_coordination_number": 4.45, "oxygen_bond_angstrom": 2.064, "share_of_its_oxygens_on_Si": 0.41, "share_of_its_oxygens_on_Hf": 0.64}, "Ta": {"effective_coordination_number": 5.16, "oxygen_bond_angstrom": 1.946, "share_of_its_oxygens_on_Si": 0.27, "share_of_its_oxygens_on_Hf": 0.64}}, "Si_O_Si_bridges": 42, "oxygens_on_one_Si": 12, "O_O_bonds": 0}, "structure_from_the_learned_potentials": {"cell_angstrom": [10.5, 10.5, 28.0], "elements": "O O O O O O Si Si Si O O O Si O Si Si Si Si O O O O O Si O O O Si O O Si O O O Si O O O Si O O Si O O O O O Si Si O Si O O O O O Si O O Si O Si O Si Si Si O O Si O O O O Hf Hf O Hf Hf O O Hf O O O Hf O O O O O O O Hf O Hf O O O O O Hf Hf O O O Hf Hf Hf O Hf O Hf O O O Hf O Hf O O O O O Hf O O O O O Hf O O Hf O Hf O O O Hf O O Hf Hf O O O O O O O O Mg O O O Mg Mg Mg Mg O Mg Ta Ta", "tags": "1100110000001101000110000111010110110110110000010000101110000101010101111222211212222121212221212122212221121111211212122121111222121111111122121111111111111111111", "positions_angstrom": [[10.162, 5.632, 12.525], [10.401, 4.396, 17.3], [2.245, 6.961, 5.802], [9.739, 0.756, 5.015], [0.366, 1.441, 10.69], [6.446, 10.301, 10.275], [4.377, 3.445, 6.583], [8.325, 4.834, 6.364], [2.793, 5.748, 6.73], [3.972, 4.904, 5.951], [1.731, 2.239, 8.654], [9.006, 8.667, 5.343], [3.421, 0.706, 11.119], [3.97, 0.323, 9.663], [6.05, 4.673, 8.592], [6.105, 10.07, 11.825], [5.438, 9.182, 6.42], [8.047, 7.608, 6.14], [8.058, 1.578, 6.786], [2.85, 2.251, 11.102], [3.495, 7.454, 10.593], [2.16, 9.079, 7.553], [0.265, 2.458, 6.592], [9.608, 6.411, 8.375], [4.755, 3.789, 8.144], [6.975, 3.991, 9.699], [2.054, 6.272, 12.642], [0.623, 10.37, 10.992], [3.973, 8.956, 5.744], [8.839, 3.76, 11.396], [6.451, 1.424, 6.664], [6.183, 3.202, 12.047], [0.987, 5.248, 14.874], [10.213, 9.863, 7.222], [10.003, 4.854, 11.101], [0.817, 4.014, 10.61], [1.187, 9.284, 5.145], [5.538, 6.096, 9.195], [0.556, 5.6, 16.404], [9.506, 5.06, 7.476], [9.59, 5.933, 9.935], [0.741, 6.233, 13.578], [5.422, 9.258, 8.063], [1.712, 4.614, 7.202], [3.032, 2.526, 6.47], [6.487, 8.022, 6.013], [5.645, 2.652, 5.952], [3.924, 6.189, 9.571], [9.346, 2.083, 5.926], [3.34, 6.514, 8.043], [2.411, 8.58, 6.017], [6.914, 4.845, 7.211], [4.614, 6.228, 12.634], [8.411, 7.38, 7.749], [0.476, 9.478, 9.671], [10.298, 9.823, 12.238], [1.444, 2.577, 10.231], [0.404, 7.352, 8.146], [8.251, 6.157, 5.427], [1.647, 2.975, 7.224], [6.047, 0.08, 5.86], [3.344, 7.159, 12.202], [5.942, 1.275, 8.197], [7.257, 4.106, 11.289], [10.173, 9.781, 5.602], [5.433, 0.021, 9.04], [8.738, 3.546, 5.442], [3.148, 8.474, 13.153], [0.667, 8.96, 8.166], [7.15, 5.646, 11.907], [2.174, 10.281, 11.522], [1.695, 6.267, 17.306], [5.793, 9.331, 19.256], [2.049, 4.316, 21.452], [9.046, 4.31, 21.458], [0.297, 0.175, 21.161], [0.303, 6.9, 22.554], [7.655, 8.412, 18.724], [2.142, 9.338, 19.335], [7.3, 5.425, 21.174], [5.21, 3.97, 15.546], [7.3, 0.176, 21.167], [5.552, 5.756, 22.985], [0.282, 2.896, 20.97], [3.799, 1.647, 22.553], [9.582, 8.689, 17.517], [2.047, 0.507, 22.971], [4.084, 2.656, 16.802], [5.546, 2.944, 22.938], [9.542, 6.293, 16.288], [2.058, 8.2, 22.917], [3.816, 8.149, 20.965], [0.294, 1.648, 22.553], [9.662, 9.986, 14.905], [3.807, 6.902, 22.553], [9.867, 1.236, 18.506], [9.053, 8.197, 22.931], [8.017, 7.908, 13.841], [2.053, 5.76, 22.977], [2.041, 2.946, 22.92], [5.553, 9.562, 21.449], [0.253, 9.816, 18.713], [9.049, 0.502, 22.978], [3.802, 0.176, 21.159], [5.557, 8.198, 22.928], [8.451, 5.163, 17.828], [4.048, 9.376, 14.721], [5.552, 4.311, 21.461], [3.978, 8.469, 16.513], [4.177, 2.333, 18.909], [2.011, 4.289, 19.29], [3.368, 5.474, 18.263], [5.544, 0.501, 22.976], [6.656, 5.136, 17.047], [7.7, 0.282, 16.894], [7.296, 1.648, 22.56], [2.221, 1.743, 18.64], [9.048, 9.561, 21.451], [4.664, 0.432, 12.182], [9.056, 5.754, 22.982], [3.807, 2.897, 20.972], [4.625, 7.013, 18.4], [3.804, 5.424, 21.168], [2.368, 1.19, 16.529], [6.658, 2.534, 15.681], [4.792, 4.199, 19.033], [7.219, 7.943, 16.753], [9.04, 2.945, 22.936], [7.295, 2.895, 20.975], [2.051, 9.566, 21.445], [8.822, 9.788, 19.49], [0.299, 5.422, 21.168], [3.967, 8.957, 18.533], [4.038, 5.41, 16.365], [0.497, 2.945, 18.6], [8.942, 3.706, 19.191], [6.141, 1.783, 18.565], [4.226, 0.318, 17.617], [9.083, 8.162, 15.608], [8.392, 6.633, 19.028], [0.297, 8.147, 20.968], [7.305, 6.902, 22.56], [5.536, 6.886, 16.321], [7.306, 8.146, 20.97], [7.109, 0.338, 12.81], [0.748, 2.244, 16.492], [3.573, 4.881, 10.411], [1.105, 10.218, 17.014], [2.423, 0.105, 14.787], [4.446, 3.287, 13.924], [5.305, 0.396, 15.031], [7.986, 1.797, 19.342], [6.019, 8.492, 12.083], [0.309, 7.658, 14.271], [6.224, 5.628, 14.651], [5.83, 1.829, 13.462], [4.301, 4.17, 12.078], [0.992, 9.512, 13.845], [8.652, 9.787, 13.209], [5.471, 7.951, 14.589], [9.758, 0.757, 16.428], [6.46, 6.888, 13.166], [6.072, 1.069, 16.719]]}, "structure_after_r2SCAN": {"cell_angstrom": [10.5, 10.5, 28.0], "elements": "O O O O O O Si Si Si O O O Si O Si Si Si Si O O O O O Si O O O Si O O Si O O O Si O O O Si O O Si O O O O O Si Si O Si O O O O O Si O O Si O Si O Si Si Si O O Si O O O O Hf Hf O Hf Hf O O Hf O O O Hf O O O O O O O Hf O Hf O O O O O Hf Hf O O O Hf Hf Hf O Hf O Hf O O O Hf O Hf O O O O O Hf O O O O O Hf O O Hf O Hf O O O Hf O O Hf Hf O O O O O O O O Mg O O O Mg Mg Mg Mg O Mg Ta Ta", "tags": "1100110000001101000110000111010110110110110000010000101110000101010101111222211212222121212221212122212221121111211212122121111222121111111122121111111111111111111", "positions_angstrom": [[10.134, 5.528, 12.52], [10.471, 4.28, 17.239], [2.245, 6.961, 5.802], [9.739, 0.756, 5.015], [0.395, 1.435, 10.707], [6.457, 10.278, 10.254], [4.377, 3.445, 6.583], [8.325, 4.834, 6.364], [2.793, 5.748, 6.73], [3.972, 4.904, 5.951], [1.731, 2.239, 8.654], [9.006, 8.667, 5.343], [3.433, 0.683, 11.11], [3.975, 0.316, 9.651], [6.05, 4.673, 8.592], [6.102, 9.999, 11.789], [5.438, 9.182, 6.42], [8.047, 7.608, 6.14], [8.058, 1.578, 6.786], [2.873, 2.235, 11.103], [3.469, 7.408, 10.566], [2.16, 9.079, 7.553], [0.265, 2.458, 6.592], [9.608, 6.411, 8.375], [4.755, 3.789, 8.144], [6.974, 3.937, 9.659], [2.041, 6.141, 12.564], [0.64, 10.36, 10.984], [3.973, 8.956, 5.744], [8.852, 3.676, 11.333], [6.451, 1.424, 6.664], [6.202, 3.094, 11.994], [1.037, 5.124, 14.819], [10.213, 9.863, 7.222], [9.991, 4.803, 11.07], [0.828, 4.003, 10.587], [1.187, 9.284, 5.145], [5.544, 6.086, 9.21], [0.601, 5.489, 16.345], [9.506, 5.06, 7.476], [9.582, 5.917, 9.934], [0.756, 6.108, 13.533], [5.422, 9.258, 8.063], [1.712, 4.614, 7.202], [3.032, 2.526, 6.47], [6.487, 8.022, 6.013], [5.645, 2.652, 5.952], [3.922, 6.16, 9.551], [9.346, 2.083, 5.926], [3.34, 6.514, 8.043], [2.411, 8.58, 6.017], [6.914, 4.845, 7.211], [4.605, 6.138, 12.576], [8.411, 7.38, 7.749], [0.48, 9.482, 9.662], [10.311, 9.769, 12.202], [1.464, 2.569, 10.228], [0.404, 7.352, 8.146], [8.251, 6.157, 5.427], [1.647, 2.975, 7.224], [6.047, 0.08, 5.86], [3.321, 7.052, 12.154], [5.942, 1.275, 8.197], [7.268, 4.01, 11.243], [10.173, 9.781, 5.602], [5.438, 0.02, 9.031], [8.738, 3.546, 5.442], [3.099, 8.352, 13.118], [0.667, 8.96, 8.166], [7.154, 5.55, 11.843], [2.19, 10.257, 11.51], [1.738, 6.157, 17.252], [5.841, 9.183, 19.153], [2.096, 4.129, 21.34], [9.093, 4.123, 21.346], [0.344, -0.012, 21.049], [0.349, 6.712, 22.442], [7.69, 8.246, 18.624], [2.182, 9.174, 19.226], [7.347, 5.238, 21.062], [5.227, 3.854, 15.45], [7.347, -0.011, 21.055], [5.598, 5.569, 22.873], [0.328, 2.709, 20.858], [3.845, 1.46, 22.441], [9.609, 8.545, 17.41], [2.094, 0.32, 22.858], [4.098, 2.522, 16.706], [5.593, 2.757, 22.826], [9.578, 6.156, 16.201], [2.104, 8.012, 22.805], [3.863, 7.962, 20.853], [0.34, 1.461, 22.44], [9.678, 9.848, 14.829], [3.854, 6.715, 22.441], [9.898, 1.083, 18.411], [9.1, 8.01, 22.818], [8.013, 7.797, 13.756], [2.1, 5.573, 22.864], [2.087, 2.759, 22.808], [5.599, 9.374, 21.337], [0.296, 9.668, 18.603], [9.096, 0.314, 22.866], [3.848, -0.011, 21.047], [5.604, 8.011, 22.816], [8.491, 5.01, 17.711], [4.039, 9.238, 14.662], [5.599, 4.124, 21.349], [3.966, 8.325, 16.436], [4.196, 2.187, 18.801], [2.075, 4.101, 19.185], [3.423, 5.352, 18.202], [5.59, 0.314, 22.864], [6.7, 4.996, 16.931], [7.735, 0.17, 16.786], [7.343, 1.461, 22.448], [2.243, 1.575, 18.534], [9.095, 9.374, 21.339], [4.672, 0.363, 12.16], [9.102, 5.567, 22.87], [3.853, 2.71, 20.86], [4.692, 6.88, 18.308], [3.851, 5.236, 21.056], [2.391, 1.081, 16.426], [6.658, 2.395, 15.544], [4.839, 4.05, 18.931], [7.234, 7.813, 16.655], [9.086, 2.758, 22.824], [7.341, 2.707, 20.863], [2.097, 9.378, 21.333], [8.866, 9.61, 19.386], [0.345, 5.235, 21.056], [4.007, 8.826, 18.434], [4.065, 5.27, 16.311], [0.532, 2.793, 18.5], [8.979, 3.547, 19.081], [6.167, 1.648, 18.457], [4.259, 0.184, 17.534], [9.1, 8.027, 15.522], [8.442, 6.466, 18.909], [0.343, 7.96, 20.856], [7.351, 6.714, 22.448], [5.557, 6.754, 16.238], [7.353, 7.959, 20.858], [7.12, 0.24, 12.78], [0.77, 2.125, 16.405], [3.565, 4.836, 10.365], [1.117, 10.1, 16.904], [2.438, -0.006, 14.7], [4.438, 3.168, 13.846], [5.306, 0.244, 14.966], [8.019, 1.646, 19.217], [5.997, 8.419, 12.022], [0.333, 7.534, 14.218], [6.217, 5.514, 14.558], [5.858, 1.729, 13.422], [4.288, 4.054, 12.006], [1.008, 9.393, 13.785], [8.66, 9.672, 13.142], [5.466, 7.831, 14.522], [9.804, 0.618, 16.333], [6.454, 6.798, 13.084], [6.1, 0.936, 16.615]]}, "run_times": ["melt and quench of 2 cells with the learned potential PET-MAD, 64 runs (163 atoms): 2,509 to 5,820 s each on 4 vCPUs (AMD EPYC, Intel Xeon).", "r²SCAN relaxation, 128 runs (163 atoms): 96 to 949 s each on 16 vCPUs (AMD EPYC, Intel Xeon).", "HSE06 single point, 4 runs (163 atoms): 372 to 1,101 s each on 16 vCPUs (AMD EPYC, Intel Xeon)."]}